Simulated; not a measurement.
{"subject": "Diffusion of one Au adatom on Pt(111) under 1.5% of biaxial compression", "series": ["Adatoms on Pt(111) under 1.5% of biaxial compression, in which the adatom changes", "Au adatoms on Pt(111), under strain, in which the biaxial strain changes"], "substrate": "The cell has Pt₆₄ and one adatom, in 10.94 × 10.94 Å at 60°, and is 22.3 Å high. It was cut from the fcc crystal (a = 3.926 Å in r²SCAN+rVV10), with close-packed rows along x, and its lowest 32 atoms are held. The clean slab was relaxed in each semilocal method, also from one random shake, which found nothing lower by over 0.02 eV. No other reconstruction was tried, whatever the real face does.", "method": {"r²SCAN+rVV10": "Plane-wave PAW in the DFT code, with a cutoff of 570 eV (the middle of a smooth one), 3 × 3 k-points centred on Γ, Gaussian smearing of 0.15 eV extrapolated to zero, and a dipole correction. Sites and saddles were run without spin, unless a test of each found a lower magnetic state. Each site and saddle is converged to 0.03 eV/Å on DFT's own forces, and each saddle's DFT curvature along its path is negative or nearly zero, unless a doubt says otherwise. Forces had an SCF tolerance of 1e-6 eV an atom, which is looser than the default. Each energy had the default, and the program's search for lower electronic states.", "PBEsol": "Converged in the same way at its own lattice constant (-0.2%), with a cutoff of 420 eV. Its points began at r²SCAN+rVV10's, and it had no search of its own for other sites or paths.", "RPBE": "Converged in the same way at its own lattice constant (+1.7%), with a cutoff of 420 eV. Its points began at r²SCAN+rVV10's, and it had no search of its own for other sites or paths.", "search": "The learned potential PET-MAD-S v1.6.0, corrected to this case's 11 r²SCAN+rVV10 points, proposed the structures. From 6 unlike places it found 2 sites and traced 2 paths between sites, and 4 exchanges with one surface atom, of which DFT followed the lowest if it came within about 0.6 eV of the hops. Every energy here is DFT's, but which sites a saddle joins, and the stability of each point in other directions, rest on that corrected potential. An exchange that DFT didn't follow can still end far below the adatom's lowest site.", "left_out": "The energies have no zero-point or thermal part, and no spin–orbit coupling. The cell is neutral, and the surface has no defects but those named."}, "known_errors": ["No measurement on a strained, capped, alloyed or partly covered metal was compared. Against 87 measured barriers on flat faces, mostly of metals, r²SCAN+rVV10's median error is 26% (0.08 eV), more often too high than too low, which misses our mark of 20%. Between cases that share an adatom or a substrate and differ by over 0.1 eV, it has the right order in 169 of 186 pairs, with a mean error of 47% of the mean difference. The measurements have errors too, and those of different laboratories sometimes differ severalfold. On the 67 that all three have, the median errors are 25% in r²SCAN+rVV10, 26% in PBEsol and 19% in RPBE.", "Against 26 measured adsorption energies of metal atoms, nearly all on metals, r²SCAN+rVV10's median error is 26% (0.53 eV; always guessing the measured median gives 15%), and it binds too strongly in 21. That misses our mark of 10%.", "A harder search from other starts, begun on another potential, was made for 24 random cases of this sort. It changed none of 31 barriers by over 0.03 eV, and 2 more had a value in only one of the searches. Rearranged structures are only met by chance, and it met one over 0.1 eV below the usual search's lowest in 1 of those cases. In one its lowest site was 1.6 eV (20%) higher.", "In 15 random cases on flat metals, two more layers with a finer k-mesh and more vacuum changed barriers by a mean of 0.01 eV (2% of their mean size) and at most 0.03 eV, and adsorption energies by a mean of 0.04 eV (1% or less of their mean size) and at most 0.14 eV. In 1 case the larger cell gave no barrier. In one more the two cells' lowest sites were unlike structures, 2.8 eV apart.", "In 11 random cases on flat metals, a wider cell changed barriers by a mean of 0.01 eV (3% of their mean size) and at most 0.07 eV, and adsorption energies by a mean of 0.04 eV (1% of their mean size) and at most 0.11 eV. In one more the two cells' lowest sites were unlike structures, 1.1 eV apart."], "meanings": "An adsorption energy is from the clean slab and the free atom, and is negative where the atom binds. A barrier for hopping is the highest saddle on the lowest route that was found from the adatom's lowest site to a copy of it, less that site's energy. A structure counts as rearranged, and not as a site, if an atom of the slab has left its place, or if the adatom lies over 2 Å below where it would touch the slab from above (by covalent radii).", "doubts": ["Some of these results are doubtful; see the notes after them."], "energies_eV": {"barrier for hopping, in the easiest direction": {"r²SCAN+rVV10": 0.184, "PBEsol": 0.181, "RPBE": 0.147}, "adsorption energy": {"r²SCAN+rVV10": -3.248, "PBEsol": -3.117, "RPBE": -2.214}}, "agreement_between_methods": ["The barrier for hopping spans 0.037 eV among these 3 methods, or 22% of their mean size.", "The adsorption energy spans 1.034 eV among these 3 methods, or 36% of their mean size.", "They agree on the sign of each energy that more than one of them gives."], "rates_per_second": {"about": "At 25, 100, 250 and 400 °C, for crossing one copy of that saddle from the site that its barrier counts from, by transition-state theory with no tunnelling or recrossing. Every method takes r²SCAN+rVV10's prefactors, which treat the adatom alone, on a held slab, as a quantum harmonic oscillator. The prefactors haven't been checked against measurements, and an error of 0.1 eV in a barrier changes a rate 49-fold at 25 °C and 5.6-fold at 400 °C.", "hopping, in the easiest direction": {"prefactor": "1.4e12, 1.4e12, 1.4e12, 1.4e12 (from vibrations of 1.7, 1.7 and 3.8 THz at the site, and 2.1 and 3.8 THz across the saddle)", "note": "The barrier is under 3 kT from 400 °C in RPBE. The motion is then no longer by separate hops, and the rate is only a scale.", "r²SCAN+rVV10": "1.1e9, 4.5e9, 2.3e10, 5.8e10", "PBEsol": "1.2e9, 4.9e9, 2.5e10, 6.1e10", "RPBE": "4.5e9, 1.4e10, 5.3e10, 1.1e11", "fastest_over_slowest": "4.2, 3.2, 2.3, 1.9"}}, "routes_in_r²SCAN+rVV10": {"barrier for hopping, in the easiest direction": "Routes of this height span the whole plane. On the corrected potential one of them has 2 moves, of 1.6 and 1.6 Å, and advances by (-2.7, 0.0) Å."}, "sites_and_saddles_in_r²SCAN+rVV10": {"lowest site": {"place": "an fcc hollow (above no atom of the second layer)", "nearest_neighbours_A": "3 Pt at 2.66", "height_over_the_clean_slab's_outermost_atom_A": 2.07, "most_displaced_atom_of_the_slab": "Pt, by 0.07 Å", "adatom's_Bader_charge_e": 0.04, "adatom's_Hirshfeld_moment_muB": 0.0, "change_in_the_work_function_eV": -0.49, "atoms_around_the_adatom_A": "Au 0.00 0.00 0.00; Pt -1.43 -0.82 -2.09; Pt 0.00 1.65 -2.09; Pt 1.43 -0.82 -2.09; Pt 0.00 -3.17 -2.08; Pt -2.75 1.59 -2.08; Pt 2.75 1.59 -2.08"}, "saddle of the hop": {"energy_over_the_lowest_site_eV": 0.184, "place": "a bridge", "nearest_neighbours_A": "2 Pt at 2.60, 1 Pt at 3.07", "height_over_the_clean_slab's_outermost_atom_A": 2.12, "most_displaced_atom_of_the_slab": "Pt, by 0.09 Å", "adatom's_Bader_charge_e": 0.04, "adatom's_Hirshfeld_moment_muB": 0.0, "change_in_the_work_function_eV": -0.47, "adatom's_rough_share_of_the_motion_along_the_path": 0.95, "atoms_around_the_adatom_A": "Au 0.00 0.00 0.00; Pt -0.64 -1.30 -2.17; Pt 0.81 1.20 -2.17; Pt -1.96 1.13 -2.07; Pt 2.15 -1.24 -2.09; Pt -3.35 -1.24 -2.11; Pt -0.60 3.53 -2.11"}, "other site 1": {"energy_over_the_lowest_site_eV": 0.108, "place": "an hcp hollow (above an atom of the second layer)", "nearest_neighbours_A": "3 Pt at 2.67", "height_over_the_clean_slab's_outermost_atom_A": 2.12, "most_displaced_atom_of_the_slab": "Pt, by 0.05 Å", "adatom's_Bader_charge_e": 0.05, "adatom's_Hirshfeld_moment_muB": 0.0, "change_in_the_work_function_eV": -0.47, "atoms_around_the_adatom_A": "Au 0.00 0.00 0.00; Pt 0.00 -1.62 -2.12; Pt 1.40 0.81 -2.13; Pt -1.41 0.81 -2.12; Pt 2.75 -1.59 -2.12; Pt 0.00 3.18 -2.12; Pt -2.75 -1.59 -2.12"}}, "clean_surface": {"work_function_eV": {"r²SCAN+rVV10": 5.85, "PBEsol": 5.82, "RPBE": 5.57}, "top_layer's_d_band_centre_from_the_Fermi_level_eV": {"r²SCAN+rVV10": {"Pt": -2.41}}}, "free_atom": {"moment_muB": {"r²SCAN+rVV10": 1.0, "PBEsol": 1.0, "RPBE": 1.0}}, "notes_on_the_results": {"doubts": ["For the lowest site, saddle of the hop, other site 1 and clean slab, the program warned in r²SCAN+rVV10 that it couldn't rule out a lower magnetic state."]}, "run_times": ["r²SCAN+rVV10 relaxation of a bulk metal in the DFT code (1 atoms): 10 s on 8 vCPUs (AMD EPYC).", "r²SCAN+rVV10 relaxation of a clean slab (64 atoms): 1,061 s on 16 vCPUs (AMD EPYC).", "search for sites and paths on the learned potential PET-MAD-S v1.6.0 (65 atoms): 314 s on 8 vCPUs (Intel Xeon).", "r²SCAN+rVV10 single points that steer the search in the DFT code, 2 runs (65 atoms): 20 to 26 s each on one H100.", "search for sites and paths on the learned potential PET-MAD-S v1.6.0, corrected to the DFT points so far, 3 runs (65 atoms): 90 to 354 s each on 8 vCPUs (AMD EPYC, Intel Xeon).", "r²SCAN+rVV10 points that settle a minimum, and its search for lower states, in the DFT code, 2 runs (65 atoms): 80 to 85 s each on one H100.", "r²SCAN+rVV10 points that settle a saddle, and its search for lower states, in the DFT code (65 atoms): 88 s on one H100.", "r²SCAN+rVV10 single point of a clean slab, with the search for lower states, in the DFT code (64 atoms): 2,385 s on 16 vCPUs (Intel Xeon 6975P-C).", "r²SCAN+rVV10 states of a free atom in the DFT code (1 atoms): 41 s on 8 vCPUs (AMD EPYC).", "r²SCAN+rVV10 single points for the adatom's vibrations in the DFT code, 2 runs (65 atoms): 29 to 38 s each on one H100.", "PBEsol relaxation of a bulk metal in the DFT code (1 atoms): 7 s on 8 vCPUs (AMD EPYC).", "PBEsol relaxation of a clean slab, 2 runs (64 atoms): 53 to 374 s each on 16 vCPUs (AMD EPYC).", "PBEsol single point of a clean slab, with the search for lower states, in the DFT code (64 atoms): 192 s on 16 vCPUs (AMD EPYC).", "PBEsol states of a free atom in the DFT code (1 atoms): 10 s on 8 vCPUs (AMD EPYC).", "PBEsol points that settle a minimum, and its search for lower states, in the DFT code, 2 runs (65 atoms): 30 to 35 s each on one H100.", "PBEsol points that settle a saddle, and its search for lower states, in the DFT code (65 atoms): 34 s on one H100.", "RPBE relaxation of a bulk metal in the DFT code (1 atoms): 8 s on 8 vCPUs (AMD EPYC).", "RPBE relaxation of a clean slab, 2 runs (64 atoms): 25 to 368 s each on 16 vCPUs (AMD EPYC, Intel Xeon).", "RPBE single point of a clean slab, with the search for lower states, in the DFT code (64 atoms): 284 s on 16 vCPUs (Intel Xeon).", "RPBE states of a free atom in the DFT code (1 atoms): 9 s on 8 vCPUs (AMD EPYC).", "RPBE points that settle a minimum, and its search for lower states, in the DFT code, 2 runs (65 atoms): 30 s each on one H100.", "RPBE points that settle a saddle, and its search for lower states, in the DFT code (65 atoms): 32 s on one H100."]}